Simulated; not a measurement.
{"formula": "Cs4Na3CeF12", "space_group": "Im-3m", "property": "magnetic ground state among collinear orders", "method": {"name": "r²SCAN", "program": "dft", "known_error": "On oxides and halides that come out as metals without a U in our tests, it told rightly whether a magnet has a net moment or is an antiferromagnet in 25 of 44, and gave moments to 32 of 38 that have no magnetic order. Its competing phases and elements may have used any of our builds. Put on one zero, their energies agreed within 0.13 meV per atom in nine of ten, but about one magnetic run in fifty ended in another state."}, "notes": ["The moments are spins alone, and a site's is that within a sphere whose radius is about 0.4 of its atom's shortest bond.", "A label such as F1 counts that element's sites, in the structure's order.", "r²SCAN leaves the 4f electron of trivalent Ce at the Fermi level, which can make an insulator a metal. A partly filled 4f shell has several states in r²SCAN, and a calculation can end in one that is up to 0.1 eV per atom above the lowest.", "Without a U, r²SCAN can turn an insulating oxide or halide with moments into a metal.", "r²SCAN can give a metal moments that are too large, or that the real one lacks, and can choose the wrong order."], "caution": "Some of these results are doubtful; see the notes after them.", "structure": {"cell": {"a": 9.071}, "sites": [["Cs", "8c", 0.25, 0.25, 0.25], ["Na", "6b", 0, 0.5, 0.5], ["Ce", "2a", 0, 0, 0], ["F", "12d", 0.25, 0, 0.5], ["F", "12e", 0.2373, 0, 0]], "relaxed_in": "r²SCAN", "starting_structure": "a calculated one from the Alexandria database"}, "values": {"magnetic_order": "ferromagnetic", "kind_of_order_is_decided_in_this_method": false, "net_moment_μB_per_formula_unit": 1.0, "magnetisation_T": 0.031, "site_moments_μB": {"F1": 0.16}, "spin_polarisation_at_fermi_level_percent": -100, "whole_band_gap_of_the_insulating_spin_eV": 1.8, "list_of_orders": [{"order": "spins opposed in half of the F1–F1 pairs at 3.21 Å and none at 6.41 Å", "energy_meV_per_magnetic_atom": -0.5}, {"order": "parallel spins", "energy_meV_per_magnetic_atom": 0}, {"order": "spins opposed in 2/3 of the F1–F1 pairs at 3.21 Å and 1/3 at 6.41 Å (0.2 μB on only 2/3 of the F)", "energy_meV_per_magnetic_atom": 0.1}, {"order": "spins opposed in half of the F1–F1 pairs at 3.21 Å and all at 6.41 Å", "energy_meV_per_magnetic_atom": 0.2}]}, "ground_state": {"method": "r²SCAN", "program": "dft", "energy_above_hull_meV_per_atom": 61}, "notes_on_the_results": {"notes": ["By their coarse meshes of k-points, the list's energies can be several meV off.", "The polarisation is averaged over about 0.1 eV, and is negative since it favours the minority spin.", "The magnetic order is undecided, since the lowest states are too close to rank with confidence. One of them has opposed spins and no net moment, and the values are for another.", "This is the lowest state found from ten collinear starts. The list's distances and energies, per magnetic atom, are from rougher runs with fewer k-points, on the structure to which parallel spins first relaxed. With the two compared states relaxed and with the full k-points, the best other state (spins opposed in half of the pairs at 3.21 Å and all at 6.41 Å) lies 1.8 meV per magnetic atom higher. The list leaves out further states, from +1.0 up. The atoms that count as magnetic here are half of the F.", "Parallel spins gain 5.9 meV per magnetic atom by a distortion that changes the crystal's symmetry, to which an opposed order led, and the comparison allows for that.", "A distortion to a lower symmetry strains the crystal by up to 0.6% and shifts atoms by up to 0.06 Å, which is averaged out in the structure that is given.", "The ground state's Fermi level lies less than 0.1 eV below a gap of about 1.4 eV, with 1 hole between them for every 20 atoms. It is a half-metal, with its gap in the majority spin."]}}